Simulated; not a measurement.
{"formula": "Sn7GeO16", "space_group": "Immm", "property": "spin–orbit splittings at the band edges", "method": {"name": "r²SCAN with spin–orbit coupling", "program": "dft", "known_error": "In our tests on 11 semiconductors with no atom heavier than tellurium, r²SCAN's split-off energies were typically 5% under the measured ones (in Carrier and Wei, arXiv:cond-mat/0403409), while its gaps are usually too narrow, and its spin splittings have had only one test against measurement (Sakano et al., arXiv:1205.3005)."}, "notes": ["The bands, and so the gap, were made self-consistent with spin–orbit coupling, with no atom moved.", "The crystal has an inversion, which with time reversal keeps every level twofold, so no band's spins are split.", "The remaining notes are on the crystal's structure and ground state.", "The gap of an oxide of Zn, Cd, In or tetravalent Sn in r²SCAN is often half the real one."], "values": {"r²SCAN_gap_without_the_coupling_eV": 1.75, "r²SCAN_gap_with_the_coupling_eV": 1.75, "valence_top_at": "Γ", "conduction_bottom_at": "Γ", "valence_spin_splitting_meV": 0, "valence_spin_splitting_coefficient_α_eV_Å": 0, "conduction_spin_splitting_meV": 0, "conduction_spin_splitting_coefficient_α_eV_Å": 0}, "structure": {"cell": {"a": 6.671, "b": 6.682, "c": 12.634}, "sites": [["Sn", "2a", 0, 0, 0], ["Sn", "4i", 0, 0, 0.2544], ["Sn", "4j", 0.5, 0, 0.1233], ["Sn", "4j", 0.5, 0, 0.3765], ["Ge", "2c", 0.5, 0.5, 0], ["O", "4e", 0.3035, 0, 0], ["O", "4f", 0.2051, 0.5, 0], ["O", "8l", 0, 0.1872, 0.3849], ["O", "8l", 0, 0.1944, 0.1268], ["O", "8m", 0.3064, 0, 0.2491]], "relaxed_in": "r²SCAN", "starting_structure": "an ordered model of a disordered alloy, made by putting other elements into a structure from the Materials Project or the Crystallography Open Database and relaxing it with the learned potential PET-OMat"}, "ground_state": {"method": "r²SCAN", "program": "dft", "energy_above_hull_meV_per_atom": 20, "magnetic_order": "none"}, "notes_on_the_results": {"notes": ["Without the coupling, neither edge is a threefold level that lies clear of the other bands, so no split-off energy is given."]}, "run_times": {"this_property": ["r²SCAN+SOC single point with band energies (24 atoms, 32 k-points, with a search for the band edges over many further k-points): 23 s on 16 vCPUs (AMD EPYC)."]}}